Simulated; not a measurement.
{"formula": "Sc3AgAl", "space_group": "Cmcm", "property": "electric field gradients and quadrupole couplings", "method": {"name": "r²SCAN", "program": "dft", "known_error": "In our tests on 74 crystals, none a known magnet or with a U, 83 quadrupole couplings lay typically 10% from the measured ones, but small ones can be far off, and in four salts with nearly degenerate d orbitals Fe's Mössbauer splittings were mostly 1.6 to 3 times too large."}, "notes": ["The gradients are for atoms at rest. Vzz is the tensor's principal value of largest size. A coupling is the size of eQVzz/h, for the isotope's tabulated quadrupole moment Q (Stone, IAEA, INDC(NDS)-0833, 2021). A site's number counts its element's sites in the structure's order.", "The gradients are those of the magnetic state, whose order, uneven filling of the orbitals or slight distortion can give a site a gradient or an asymmetry that the structure's symmetry forbids. Where it makes a site's atoms differ, the largest is given. An NQR line leaves out the hyperfine field of that order, which would split it.", "The remaining notes are on the crystal's structure and ground state.", "r²SCAN can give a metal moments that are too large, or that the real one lacks, and can choose the wrong order."], "caution": "Some of these results are doubtful; see the notes after them.", "values": {"sites": {"Sc1": {"Vzz_1e21_V_per_m2": 0.6, "asymmetry": 0.22, "isotope": "45Sc", "quadrupole_coupling_size_MHz": 3.17, "highest_NQR_line_MHz": 0.675}, "Sc2": {"Vzz_1e21_V_per_m2": -0.43, "asymmetry": 0.28, "isotope": "45Sc", "quadrupole_coupling_size_MHz": 2.28, "highest_NQR_line_MHz": 0.485}, "Sc3": {"Vzz_1e21_V_per_m2": 0.38, "asymmetry": 0.45, "isotope": "45Sc", "quadrupole_coupling_size_MHz": 2.03, "highest_NQR_line_MHz": 0.427}, "Ag": {"Vzz_1e21_V_per_m2": -1.46, "asymmetry": 0.08}, "Al": {"Vzz_1e21_V_per_m2": -0.11, "asymmetry": 0.73, "Vzz_axis": "along b", "isotope": "27Al", "quadrupole_coupling_size_MHz": 0.389, "highest_NQR_line_MHz": 0.108}}}, "structure": {"cell": {"a": 4.826, "b": 18.032, "c": 4.826}, "sites": [["Sc", "4c", 0, 0.0583, 0.25], ["Sc", "4c", 0, 0.2494, 0.25], ["Sc", "4c", 0, 0.439, 0.25], ["Ag", "4c", 0, 0.6539, 0.25], ["Al", "4c", 0, 0.8464, 0.25]], "relaxed_in": "r²SCAN", "starting_structure": "a calculated one from the Alexandria database"}, "ground_state": {"method": "r²SCAN", "program": "dft", "energy_above_hull_meV_per_atom": 48, "magnetic_order": "ferromagnetic", "kind_of_order_is_decided_in_this_method": false}, "notes_on_the_results": {"notes": ["By Löwdin's projections, Al's p orbital along the axis of Vzz holds 1.01 electrons, and the two across it 1.01 each on average. These counts move charge from anions to cations, so they compare only between sites with like neighbours, and to about 0.03 electron. In our tests an imbalance of under 0.2 electron followed the gradient poorly.", "At Sc1, Sc2, Sc3 and Ag, a coarser mesh of k-points may change the gradient by up to a quarter, or by 0.04 × 10²¹ V/m² where it is small.", "The remaining notes are on the crystal's structure and ground state.", "The magnetic order is undecided, since the lowest states are too close to rank with confidence."]}, "run_times": {"this_property": ["r²SCAN single point with electric field gradients, 2 runs (10 atoms, spin-polarised): 70 s (896 k-points) and 85 s (1,944 k-points) on 16 vCPUs (AMD EPYC).", "r²SCAN single point (10 atoms, 400 k-points, spin-polarised): 30 s on 16 vCPUs (AMD EPYC).", "Together these used 49 vCPU-minutes."]}}